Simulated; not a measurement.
{"formula": "IrSbS", "space_group": "P2_13", "property": "pair of antisites", "of": {"defect": "Ir and Sb on each other's sites", "charge": 0}, "method": {"name": "r²SCAN supercell, relaxed in a fixed cell", "program": "dft", "known_error": "It wasn't checked against measurement; in our tests larger cells changed it by up to 0.52 eV, and may change it by more where the two atoms aren't neighbours or leave their sites."}, "notes": ["Two nearby atoms of unlike elements, from among Ir and Sb, were exchanged in a supercell of 72 atoms that repeats every 10.5 Å, and all atoms were relaxed in the fixed cell.", "Only the neutral defect was calculated, though in a crystal with a gap a charged one may cost less.", "The values leave out spin–orbit coupling.", "The remaining notes are on the crystal's structure and ground state.", "The gap in r²SCAN is typically 20 to 30% too narrow, by our tests.", "With spin–orbit coupling a gap in r²SCAN is usually too narrow, so it needn't be nearer the real one than the gap without."], "values": {"energy_to_exchange_two_nearby_atoms_eV": 5.42}, "structure": {"cell": {"a": 6.073}, "sites": [["Ir", "4a", 0.0119, 0.0119, 0.0119], ["Sb", "4a", 0.3779, 0.3779, 0.3779], ["S", "4a", 0.6164, 0.6164, 0.6164]], "relaxed_in": "r²SCAN", "starting_structure": "a calculated one from the Materials Project"}, "ground_state": {"method": "r²SCAN", "program": "dft", "energy_above_hull_meV_per_atom": 0, "magnetic_order": "none"}, "notes_on_the_results": {"notes": ["The pair is Ir–Sb (2.59 Å), whose exchange takes 5.42 eV.", "The mean distance to the atoms that were nearest to each site goes from 2.53 to 2.77 Å with Sb on Ir's site (1 Ir, 2 Sb and 3 S, which end at 2.56 to 2.97 Å) and from 2.57 to 2.47 Å with Ir on Sb's site (1 Sb, 2 Ir and 1 S, which end at 2.20 to 2.57 Å).", "The crystal's gap in r²SCAN is 1.72 eV, and the swap leaves 2.0 electrons in it, about 0.9 eV above the valence band, and 4.0 empty states in it, about 1.4 eV above the valence band. Further filled levels lie up to about 0.2 eV above the valence band.", "A learned potential (PET-OMat) gave DFT its first guess, and found no other low minimum by pushing the atoms around this pair, leaving aside any in which it goes back."]}, "run_times": {"this_property": ["The learned potential PET-OMat, relaxations of a supercell with an antisite pair (72 atoms, 1 defect position): 28 s on 16 vCPUs (Intel Xeon).", "r²SCAN relaxation in a fixed cell, 2 runs (72 atoms, 4 k-points): 26 s (4 steps) and 32 s (6 steps) on 16 vCPUs (AMD EPYC).", "r²SCAN single point, 3 runs (72 atoms): from 33 s (4 k-points, spin-polarised) to 53 s (16 k-points) on 16 vCPUs (AMD EPYC), summing to 2.0 min.", "r²SCAN single point, 2 runs (12 atoms): 9 s (24 k-points) and 19 s (96 k-points) on 4 vCPUs (AMD EPYC).", "Together these used 57 vCPU-minutes.", "Its runs, timed or not, include those on the perfect crystal."]}}